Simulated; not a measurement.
{"formula": "WRhIr4", "space_group": "Cmmm", "property": "Mössbauer parameters", "of": {"nucleus": "193Ir"}, "method": {"name": "r²SCAN", "program": "dft", "known_error": "These runs use's own PAW data, which differ from the ground state's."}, "notes": ["Spin–orbit coupling is left out, which can move the gradients at and beside W and Ir. In our tests it moved some heavy elements' by next to nothing, and Bi's in Bi₂Se₃ by over half.", "Where the asymmetry is near 1, the signs and Vzz's axis say little."], "caution": "Some of these results are doubtful; see the notes after them.", "structure": {"cell": {"a": 3.856, "b": 11.497, "c": 3.879}, "sites": [["W", "2a", 0, 0, 0], ["Rh", "2c", 0.5, 0, 0.5], ["Ir", "4i", 0, 0.3405, 0], ["Ir", "4j", 0, 0.1669, 0.5]], "relaxed_in": "r²SCAN", "starting_structure": "a calculated one from the Alexandria database"}, "values": {"sites": {"Ir1": {"isomer_shift_mm_per_s": 0.41, "quadrupole_splitting_mm_per_s": 0.64, "Vzz_1e21_V_per_m2": 4.08, "asymmetry": 0.28, "Vzz_axis": "along b"}, "Ir2": {"isomer_shift_mm_per_s": 0.28, "quadrupole_splitting_mm_per_s": 0.26, "Vzz_1e21_V_per_m2": 1.44, "asymmetry": 0.99}}, "mean_isomer_shift_mm_per_s": 0.35}, "ground_state": {"method": "r²SCAN", "program": "dft", "energy_above_hull_meV_per_atom": 26, "magnetic_order": "none"}, "notes_on_the_results": {"notes": ["The parameters are for atoms at rest. Velocities are for the γ ray of 73 keV. The splitting has the sign of eQVzz, for the ground level's tabulated quadrupole moment Q of +751 mb (Stone, IAEA, INDC(NDS)-0833, 2021). A site's number counts its element's sites in the structure's order.", "At Ir1, a coarser mesh of k-points changes the quadrupole splitting by 0.05 mm/s.", "At Ir2, a coarser mesh of k-points changes the quadrupole splitting by 0.01 mm/s.", "At Ir2 the asymmetry is so near 1 that the quadrupole splitting and Vzz have no sign.", "By Löwdin's projections in the DFT code, Ir1's d orbitals hold 7.89 electrons, and dxy + dx²−y² − (dxz + dyz)/2 − dz² is −0.02, with z along the axis of Vzz; Ir2's d orbitals hold 7.88 electrons, and dxy + dx²−y² − (dxz + dyz)/2 − dz² is −0.01, with z along the axis of Vzz. These counts move charge from anions to cations, so they compare only between sites with like neighbours, and to about 0.03 electron. A positive imbalance makes Vzz more positive, but uneven p orbitals, which aren't counted, often outweigh it.", "The isomer shift is against Ir metal, from the density at the nucleus by a straight line that is fitted to the measured shifts of 7 sites. So few sites make the known error itself unsure, and five of them are complex ions, which we calculated in salts of our own choice."]}, "run_times": {"this_property": ["r²SCAN single point with electric field gradients (6 atoms, 4,500 k-points): 2.0 min on 4 vCPUs (Intel Xeon).", "r²SCAN single point with electric field gradients on a coarser k-mesh as a check (6 atoms, 2,112 k-points): 61 s on 4 vCPUs (Intel Xeon).", "r²SCAN single point (6 atoms, 972 k-points): 22 s on 4 vCPUs (AMD EPYC).", "Together these used 14 vCPU-minutes."]}}